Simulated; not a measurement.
{"formula": "Na2BaTi2Si4O14", "space_group": "Ima2", "property": "spin–orbit splittings at the band edges", "method": {"name": "r²SCAN with spin–orbit coupling", "program": "dft", "known_error": "In our tests on 11 semiconductors with no atom heavier than tellurium, r²SCAN's split-off energies were typically 5% under the measured ones (in Carrier and Wei, arXiv:cond-mat/0403409), while its gaps are usually too narrow, and its spin splittings have had only one test against measurement (Sakano et al., arXiv:1205.3005)."}, "notes": ["The bands, and so the gap, were made self-consistent with spin–orbit coupling, with no atom moved.", "Coordinates of k are in the reciprocal axes of the conventional cell.", "The remaining notes are on the crystal's structure and ground state.", "In a wide-gap oxide of Ti, V, Nb, Ta, Mo or W, the gap in r²SCAN is typically 0 to 15% below the measured edge of absorption, by our tests."], "values": {"r²SCAN_gap_without_the_coupling_eV": 3.93, "r²SCAN_gap_with_the_coupling_eV": 3.93, "valence_top_at": "zone-boundary point k = (0, 1, 0)", "conduction_bottom_at": "Γ", "valence_spin_splitting_meV": 0, "valence_spin_splitting_coefficient_α_eV_Å": "under 0.05", "conduction_spin_splitting_meV": 0, "conduction_spin_splitting_coefficient_α_eV_Å": "under 0.05"}, "structure": {"cell": {"a": 10.413, "b": 13.918, "c": 8.1}, "sites": [["Na", "4a", 0, 0, 0], ["Na", "4b", 0.25, 0.1509, 0.0064], ["Ba", "4b", 0.25, 0.7489, 0.5015], ["Ti", "4b", 0.25, 0.5316, 0.7725], ["Ti", "4b", 0.25, 0.5333, 0.2747], ["Si", "8c", 0.0297, 0.1445, 0.2962], ["Si", "8c", 0.0298, 0.1452, 0.6925], ["O", "4b", 0.25, 0.5343, 0.9838], ["O", "4b", 0.25, 0.5474, 0.4856], ["O", "8c", 0.0367, 0.1409, 0.4943], ["O", "8c", 0.0892, 0.2492, 0.2422], ["O", "8c", 0.1173, 0.0659, 0.7809], ["O", "8c", 0.1192, 0.0647, 0.2121], ["O", "8c", 0.1188, 0.6387, 0.7383], ["O", "8c", 0.1191, 0.6405, 0.2478]], "relaxed_in": "r²SCAN", "starting_structure": "a calculated one from the Materials Project"}, "ground_state": {"method": "r²SCAN", "program": "dft", "energy_above_hull_meV_per_atom": 15, "magnetic_order": "none"}, "notes_on_the_results": {"notes": ["Without the coupling, neither edge is a threefold level that lies clear of the other bands, so no split-off energy is given.", "Spins at the valence edge: the band's two branches lie within 1 meV of each other. Near the zone-boundary point k = (0, 1, 0) they have no splitting that is linear in k, or one with a coefficient under 0.05 eV Å.", "Spins at the conduction edge: the band's two branches lie within 1 meV of each other. Near Γ they have no splitting that is linear in k, or one with a coefficient under 0.05 eV Å."]}, "run_times": {"this_property": ["r²SCAN+SOC single point with band energies (46 atoms, 3×3×3 k-mesh, with a search for the band edges over many further k-points): 2.9 min on 16 vCPUs (AMD EPYC)."]}}